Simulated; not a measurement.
{"series": "The step along [-111] on Mo(211)", "what_changes": "the terraces' width", "about": "These values are gathered from the members' own records, and the series may have further members that aren't given here. A pair of members is compared in the methods that have both. The methods disagree on it if two put it in opposite orders, each by more than any stated margin, and it's otherwise too close to tell if one is within that margin. Signs are counted likewise. A percentage is null where the mean size is within the margin. Agreement between methods doesn't show that they're right.", "quantities": [{"quantity": "the step's energy, in meV/Å", "methods_and_checks": ["Single points in VASP on PBEsol's structures, each stretched to the method's own bulk lattice, at 0 K and with no reconstruction. The slabs are about 18 Å thick, with 0.3 eV of smearing. The method missed our check against 13 measured step energies: r²SCAN+rVV10 was within 20% on Cu, Ag, Pt and Pb, but far off on TiN(111) and Nb(110). Its dipoles were 28% and 76% under two measured ones."], "members": [{"member": "6.6 Å, on (312)", "r²SCAN+rVV10": 71.7, "PBEsol": 64.0, "RPBE": 60.5, "LDA": 65.2}, {"member": "11.1 Å, on (523)", "r²SCAN+rVV10": 75.4, "PBEsol": 67.3, "RPBE": 63.4, "LDA": 68.7}, {"member": "15.5 Å, on (734)", "r²SCAN+rVV10": 78.8, "PBEsol": 69.7, "RPBE": 65.5, "LDA": 71.2}], "agreement": {"margin": 3.0, "all methods": {"on_each_member's_sign": {"agree": 3, "disagree": 0}, "on_each_pair's_order": {"agree": 1, "disagree": 0, "too_close_to_tell": 2}}, "PBEsol against r²SCAN+rVV10": {"on_each_member's_sign": {"agree": 3, "disagree": 0}, "on_each_pair's_order": {"agree": 2, "disagree": 0, "too_close_to_tell": 1}, "mean_difference": -8.3, "mean_absolute_difference_as_percent_of_the_mean_size": 11.0, "mean_absolute_difference_in_changes_between_members_as_percent_of_their_mean_size": 19.7}, "RPBE against r²SCAN+rVV10": {"on_each_member's_sign": {"agree": 3, "disagree": 0}, "on_each_pair's_order": {"agree": 1, "disagree": 0, "too_close_to_tell": 2}, "mean_difference": -12.2, "mean_absolute_difference_as_percent_of_the_mean_size": 16.2, "mean_absolute_difference_in_changes_between_members_as_percent_of_their_mean_size": 29.6}, "LDA against r²SCAN+rVV10": {"on_each_member's_sign": {"agree": 3, "disagree": 0}, "on_each_pair's_order": {"agree": 2, "disagree": 0, "too_close_to_tell": 1}, "mean_difference": -6.93, "mean_absolute_difference_as_percent_of_the_mean_size": 9.2, "mean_absolute_difference_in_changes_between_members_as_percent_of_their_mean_size": 15.5}}}, {"quantity": "the step's dipole, in debye for each period", "methods_and_checks": ["Single points in VASP on PBEsol's structures, each stretched to the method's own bulk lattice, at 0 K and with no reconstruction. The slabs are about 18 Å thick, with 0.3 eV of smearing. The method missed our check against 13 measured step energies: r²SCAN+rVV10 was within 20% on Cu, Ag, Pt and Pb, but far off on TiN(111) and Nb(110). Its dipoles were 28% and 76% under two measured ones."], "members": [{"member": "6.6 Å, on (312)", "r²SCAN+rVV10": -0.054, "PBEsol": -0.057, "RPBE": -0.058, "LDA": -0.056}, {"member": "11.1 Å, on (523)", "r²SCAN+rVV10": -0.043, "PBEsol": -0.047, "RPBE": -0.049, "LDA": -0.047}, {"member": "15.5 Å, on (734)", "r²SCAN+rVV10": -0.039, "PBEsol": -0.044, "RPBE": -0.045, "LDA": -0.045}], "agreement": {"margin": 0.02, "all methods": {"on_each_member's_sign": {"agree": 3, "disagree": 0}, "on_each_pair's_order": {"agree": 0, "disagree": 0, "too_close_to_tell": 3}}, "PBEsol against r²SCAN+rVV10": {"on_each_member's_sign": {"agree": 3, "disagree": 0}, "on_each_pair's_order": {"agree": 0, "disagree": 0, "too_close_to_tell": 3}, "mean_difference": -0.004, "mean_absolute_difference_as_percent_of_the_mean_size": 8.8, "mean_absolute_difference_in_changes_between_members_as_percent_of_their_mean_size": null}, "RPBE against r²SCAN+rVV10": {"on_each_member's_sign": {"agree": 3, "disagree": 0}, "on_each_pair's_order": {"agree": 0, "disagree": 0, "too_close_to_tell": 3}, "mean_difference": -0.00533, "mean_absolute_difference_as_percent_of_the_mean_size": 11.8, "mean_absolute_difference_in_changes_between_members_as_percent_of_their_mean_size": null}, "LDA against r²SCAN+rVV10": {"on_each_member's_sign": {"agree": 3, "disagree": 0}, "on_each_pair's_order": {"agree": 0, "disagree": 0, "too_close_to_tell": 3}, "mean_difference": -0.004, "mean_absolute_difference_as_percent_of_the_mean_size": 8.8, "mean_absolute_difference_in_changes_between_members_as_percent_of_their_mean_size": null}}}]}